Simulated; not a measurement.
{"material": "amorphous Ni₈₅W₈Zr₇", "family": "amorphous metals", "design": {"base": "Ni", "second": "W", "second_percent": 8, "third": "Zr", "third_percent": 7, "fourth": null, "fourth_percent": 0}, "nominal_atomic_percent": {"Ni": 85.0, "W": 8.0, "Zr": 7.0}, "method": "One cell of this glass, which learned potentials quenched from the melt and DFT then relaxed. One cell's values scatter about the glass's. So fast a quench leaves more disorder than a real glass has, and the composition may really crystallise or unmix. VASP then calculated the cells in r²SCAN at one k-point, with collinear spin from a ferromagnetic start. A cell counts as relaxed if no force is over 0.15 eV/Å. A learned potential proposes how the ions follow a strain, and directions in which it slides are pinned. That can leave one cell's modulus a fifth too high. The moduli are Voigt's averages, an upper bound. Neighbours are counted within the mean of their solid-angle shells, and their means are over the atoms. The mean bond length averages each kind of bond's median. The formation energy is from the elements' crystals and molecules, whose runs had their own cutoff and k-meshes, with no correction.", "check_against_measurements": {"summary": "Against measurements on amorphous metals, this method's mean error, and its root-mean-square error in a change, were: density 3% high and 9% (31 cases); Young's modulus 9% low and 17% (58 cases, and 2 with no value). Over amorphous materials of all sorts, they were 1% high and 2% for 50 bond lengths, and 1% high and 13% for 53 coordination numbers. No formation energy or thermal conductivity was compared. Magnetisations were compared almost only for alloys rich in Fe, Co and Ni. The spins start parallel, so a dilute alloy can keep a moment here and really be no ferromagnet, as Co₄₅Y₅₅ did, with 0.12 T.", "properties": {"density": {"bar": "missed, with an error in a change of 9%, against a bar of 5.5% and 80% for predicting no change", "least_change_taken_as_resolved": "10%"}, "Young's modulus": {"bar": "missed, with an error in a change of 17% (20% among films), against a bar of 11% and 81% for predicting no change", "least_change_taken_as_resolved": "22%"}}}, "caution": "Some of these results are doubtful; see the notes after them.", "atoms_in_the_cell": {"Ni": 85, "W": 8, "Zr": 7}, "density_g_per_cm3": 10.02, "mean_coordination": 12.04, "mean_bond_length_angstrom": 2.533, "formation_energy_ev_per_atom": -0.003, "failures": ["It gave no elastic constants. The learned potential, which proposes the ions' moves, kept sliding into other minima.", "The run was lost."], "structure_from_the_learned_potential": {"cubic_cell_side_angstrom": 10.567, "positions_angstrom": {"Ni": [[0.681, 8.765, 7.635], [8.481, 0.057, 3.743], [6.35, 10.233, 4.929], [5.543, 6.26, 2.834], [7.409, 1.146, 9.032], [2.175, 9.898, 1.256], [4.423, 10.124, 2.161], [3.487, 0.983, 0.203], [7.649, 9.267, 9.875], [5.526, 3.826, 4.756], [5.317, 2.288, 9.676], [3.851, 7.726, 1.659], [4.127, 6.523, 7.504], [2.664, 3.214, 0.948], [9.518, 1.939, 2.191], [0.558, 8.38, 5.287], [3.365, 6.414, 3.498], [4.617, 0.168, 8.762], [0.313, 3.897, 1.193], [9.544, 1.449, 10.248], [4.617, 9.617, 6.623], [5.904, 0.161, 0.226], [6.18, 8.012, 6.39], [2.107, 4.8, 9.815], [3.338, 4.981, 5.303], [9.845, 8.118, 9.328], [9.982, 4.111, 3.624], [3.948, 9.189, 10.438], [6.937, 3.599, 8.665], [1.715, 6.642, 8.192], [1.211, 3.624, 5.298], [7.863, 6.321, 6.147], [1.352, 2.384, 7.259], [1.116, 7.048, 3.539], [6.349, 5.926, 8.131], [1.12, 2.567, 3.101], [7.608, 6.316, 1.885], [2.66, 4.415, 7.475], [6.523, 4.502, 0.272], [9.549, 4.468, 5.884], [4.934, 2.302, 1.453], [2.922, 1.308, 2.619], [1.582, 8.272, 10.008], [8.421, 4.09, 1.885], [0.694, 8.157, 1.571], [3.711, 3.686, 3.152], [2.618, 8.834, 3.417], [9.25, 10.256, 8.331], [8.467, 10.514, 1.285], [4.91, 8.356, 4.094], [3.227, 0.97, 7.067], [0.0, 5.987, 10.106], [10.476, 9.922, 0.261], [3.08, 2.577, 8.976], [3.064, 7.561, 5.65], [6.127, 3.964, 2.506], [9.411, 8.344, 3.207], [7.241, 7.606, 4.124], [3.574, 2.692, 5.542], [3.481, 6.856, 9.921], [7.892, 7.772, 8.058], [4.119, 5.149, 1.222], [6.841, 9.966, 7.614], [7.258, 4.039, 6.361], [9.626, 6.479, 4.591], [8.625, 5.143, 8.075], [1.066, 1.415, 0.934], [1.664, 4.817, 3.25], [0.362, 4.62, 7.941], [2.21, 9.711, 6.101], [5.685, 6.737, 0.234], [1.888, 6.116, 1.248], [9.013, 8.119, 0.928], [6.579, 0.753, 2.486], [0.123, 0.246, 6.443], [4.968, 4.21, 7.034], [8.246, 0.815, 6.136], [5.071, 1.798, 3.801], [10.009, 6.794, 7.218], [0.735, 2.905, 9.589], [3.108, 8.676, 8.166], [1.788, 1.275, 5.036], [7.642, 5.141, 4.066], [9.02, 3.946, 10.108], [10.06, 1.936, 4.874]], "W": [[1.193, 5.956, 5.82], [4.491, 4.639, 9.37], [10.038, 6.041, 2.049], [7.406, 2.206, 0.67], [5.484, 6.114, 5.282], [3.836, 0.022, 4.597], [8.079, 6.397, 10.075], [5.519, 8.268, 8.877]], "Zr": [[8.746, 8.926, 5.854], [6.566, 8.732, 1.876], [1.486, 0.282, 8.989], [5.773, 1.72, 6.806], [7.739, 2.542, 4.135], [0.461, 10.392, 3.234], [9.336, 2.482, 7.731]]}}, "structure_relaxed_by_dft": {"cubic_cell_side_angstrom": 10.556, "positions_angstrom": {"Ni": [[0.705, 8.766, 7.617], [8.447, 0.035, 3.714], [6.375, 10.272, 4.929], [5.498, 6.321, 2.799], [7.423, 1.109, 9.048], [2.165, 9.872, 1.273], [4.381, 10.096, 2.161], [3.454, 0.995, 0.211], [7.651, 9.285, 9.863], [5.526, 3.827, 4.779], [5.318, 2.291, 9.687], [3.788, 7.721, 1.644], [4.198, 6.583, 7.527], [2.655, 3.224, 0.936], [9.522, 1.936, 2.202], [0.534, 8.377, 5.281], [3.334, 6.431, 3.51], [4.617, 0.19, 8.751], [0.302, 3.889, 1.227], [9.54, 1.451, 10.256], [4.641, 9.618, 6.595], [5.884, 0.171, 0.228], [6.165, 7.987, 6.402], [2.109, 4.814, 9.798], [3.319, 4.986, 5.302], [9.854, 8.118, 9.333], [9.94, 4.086, 3.635], [3.962, 9.191, 10.427], [6.951, 3.537, 8.65], [1.755, 6.659, 8.132], [1.162, 3.594, 5.337], [7.833, 6.299, 6.156], [1.397, 2.39, 7.268], [1.094, 7.086, 3.519], [6.365, 5.905, 8.196], [1.122, 2.571, 3.116], [7.58, 6.274, 1.855], [2.68, 4.461, 7.472], [6.532, 4.474, 0.251], [9.522, 4.452, 5.883], [4.946, 2.337, 1.451], [2.938, 1.34, 2.621], [1.596, 8.318, 9.947], [8.39, 4.067, 1.904], [0.698, 8.067, 1.476], [3.694, 3.738, 3.141], [2.621, 8.865, 3.472], [9.268, 10.235, 8.285], [8.447, 10.487, 1.309], [4.921, 8.378, 4.114], [3.206, 0.924, 7.04], [0.025, 6.007, 10.179], [10.462, 9.912, 0.284], [3.118, 2.58, 8.925], [3.052, 7.495, 5.702], [6.095, 4.046, 2.512], [9.393, 8.341, 3.191], [7.23, 7.639, 4.129], [3.549, 2.696, 5.526], [3.473, 6.861, 9.918], [7.894, 7.793, 8.055], [4.135, 5.141, 1.189], [6.852, 9.975, 7.577], [7.269, 3.971, 6.362], [9.604, 6.475, 4.587], [8.618, 5.104, 8.067], [1.073, 1.413, 0.958], [1.618, 4.83, 3.337], [0.38, 4.623, 7.951], [2.241, 9.664, 6.006], [5.7, 6.727, 0.194], [1.912, 6.013, 1.308], [8.986, 8.095, 0.933], [6.506, 0.699, 2.5], [0.159, 0.249, 6.437], [4.969, 4.234, 7.029], [8.267, 0.835, 6.122], [5.063, 1.864, 3.775], [9.988, 6.786, 7.259], [0.755, 2.896, 9.606], [3.127, 8.726, 8.151], [1.803, 1.263, 5.034], [7.619, 5.158, 4.079], [9.029, 3.958, 10.127], [10.035, 1.895, 4.849]], "W": [[1.141, 5.948, 5.81], [4.497, 4.631, 9.367], [10.006, 6.017, 2.081], [7.401, 2.168, 0.702], [5.465, 6.117, 5.243], [3.895, 0.065, 4.574], [8.091, 6.38, 10.056], [5.548, 8.298, 8.867]], "Zr": [[8.737, 8.913, 5.856], [6.534, 8.695, 1.859], [1.476, 0.301, 8.988], [5.763, 1.719, 6.802], [7.697, 2.528, 4.086], [0.447, 10.366, 3.239], [9.373, 2.448, 7.756]]}}, "notes_on_the_results": {"known_limit": "This method's moduli of metallic glasses are probably too high for r²SCAN, because DFT's stresses are taken along the ions' moves that a learned potential proposes. "}, "run_times": ["melt and quench on the learned potential PET-MAD-S 1.6 (with VASP's single points, to correct its pressure), 6 runs (100 atoms): 2,793 to 9,213 s each on 16 vCPUs (AMD EPYC).", "r²SCAN relaxation in VASP, 5 runs (100 atoms): 1,715 to 5,363 s each on 16 vCPUs (AMD EPYC, Intel Xeon).", "r²SCAN elastic constants in VASP, with no result: 2,420 s on 16 vCPUs (AMD EPYC).", "r²SCAN elastic constants in VASP, 4 runs (100 atoms): 2,429 to 2,767 s each on 16 vCPUs (AMD EPYC, Intel Xeon)."]}